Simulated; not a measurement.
{"formula": "Zr2TiTe4", "space_group": "C2/m", "property": "plasma frequency and Fermi velocity", "method": {"name": "r²SCAN+rVV10", "program": "The DFT code and BoltzTraP2 26.3.1", "known_error": "In our tests on 28 metals, its plasma frequencies missed the measured ones by 13% in the median and were mostly too high, most of all in the magnets Fe and FeSn, at 1.7 and 2.6 times the measured."}, "notes": ["BoltzTraP2 interpolated the bands from 3692 irreducible k-points. The sums over the Fermi surface are at 300 K, without spin–orbit coupling. The plasma frequency is Drude's, unscreened. All electrons are taken to have one mean free path λ, which isn't calculated. Correlations that make electrons heavier are left out.", "These are the figures of the magnetic order that is given, and can change much with that order.", "The remaining notes are on the crystal's structure and ground state.", "r²SCAN+rVV10 can give a metal moments that are too large, or that the real one lacks, and can choose the wrong order."], "values": {"plasma_frequency_eV": 1.89, "rms_fermi_velocity_1e5_m_per_s": 2.62, "resistivity_times_mean_free_path_1e-16_ohm_m2": 40.3, "lowest_plasma_frequency_eV": 1.39, "highest_plasma_frequency_eV": 2.26, "resistivity_times_mean_free_path_along_best_axis_1e-16_ohm_m2": 31.1, "resistivity_times_mean_free_path_along_worst_axis_1e-16_ohm_m2": 66.5}, "structure": {"cell": {"a": 15.135, "b": 3.891, "c": 7.023, "beta": 116.8}, "sites": [["Zr", "4i", 0.2517, 0, 0.2852], ["Ti", "2a", 0, 0, 0], ["Te", "4i", 0.1067, 0, 0.4434], ["Te", "4i", 0.3734, 0, 0.0432]], "relaxed_in": "r²SCAN+rVV10", "starting_structure": "a calculated one from the Alexandria database"}, "ground_state": {"method": "r²SCAN+rVV10", "program": "dft", "energy_above_hull_meV_per_atom": 0, "magnetic_order": "antiferromagnetic"}, "notes_on_the_results": {"notes": ["The plasma frequency is 2.26 eV at 13° from c, 1.92 along b and 1.39 at 13° from the normal to the bc plane, with a root mean square of 1.89. On their own k-mesh, these sums have 0.52 states per eV and atom at the Fermi level.", "The resistivity times λ is 31.1 × 10⁻¹⁶ Ω m² at 10° from the normal to the ab plane, 36.8 along b and 66.5 at 10° from a, with a harmonic mean of 40.3."]}, "run_times": {"this_property": ["r²SCAN+rVV10 single point with band energies, 15 runs (14 atoms, 320 k-points, spin-polarised): from 38 s (bands at 64 k-points) to 2.2 min (bands at 601 k-points) on 16 vCPUs (AMD EPYC), summing to 24 min.", "BoltzTraP2, band interpolation and Boltzmann transport, 4 runs (14 atoms, 16 bands): from 4 s (64 irreducible k-points) to 7 s (1,202 irreducible k-points) on 4 vCPUs, summing to 21 s.", "BoltzTraP2, band interpolation and Boltzmann transport (14 atoms, 16 bands, 3,692 irreducible k-points): 51 s on 32 vCPUs (AMD EPYC).", "Together these used 7.0 vCPU-hours."]}}